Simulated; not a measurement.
{"material": "amorphous Al₀.₇Mg₀.₃O₁.₃₅ on GaSb", "family": "amorphous insulators on silicon, germanium and other cubic channels", "design": {"channel": "GaSb", "host": "Al", "guest": "Mg", "share": 0.3, "nitrogen": 0}, "what": "one periodic stack of amorphous Al₀.₇Mg₀.₃O₁.₃₅ and GaSb(001), with two interfaces", "formula": "Al56Ga48Mg24O120Sb40", "method": "A stack is periodic, with two abrupt interfaces on GaSb(001), and has no native oxide, interlayer, hydrogen or fixed charge. Both of the channel's faces end in Ga. The insulator has just enough extra anions to take the electrons of the faces' cut bonds. The insulator was melted and quenched between the faces by the learned potential PET-MAD, with every mass set to 25 u, under restraints that keep the channel whole, its back bonds free of anions, the anions apart and the film unpolarised. Then r²SCAN relaxed it for up to about eight steps at one k-point, with the channel's inner planes held, and lined up the two sides by the potentials at their atoms. The insulator's edges are medians over 6 cells of the glass alone, which PET-MAD quenched and r²SCAN relaxed. They are from PBE0 with 1/ε∞ of exact exchange, in one snapshot of PET-MAD's zero-point and 300 K vibrations. The channel's edges are HSE06's at r²SCAN's lattice, with the valence edge raised as spin–orbit coupling raises r²SCAN's. The code is our DFT code, but for the channel's lattice and spin–orbit shift and the glass's ε∞, which are VASP's.", "check_against_measurements": {"summary": "This method failed its check, against internal photoemission from one group on 12 channels and photoemission from seven groups on silicon. Between channels, a change in the insulator's conduction edge over the channel's valence edge was 0.68 eV off (root mean square), where 0.5 was allowed and predicting no change gives 0.70. A change of insulator was 0.69 eV off for electrons, against 0.64, and 0.87 for holes, against 0.92. Without silica, both were about twice as far off as predicting no change. Against internal photoemission, the conduction edges of insulators other than silica lay 0.5 eV too low on silicon, on average, and 0.5 eV too high on germanium. Barriers for holes were 0.7 eV too high on average, and Al₂O₃'s and HfO₂'s on silicon 0.9 to 2.3 eV too high. Nine of the alloy channels weren't compared, SiGe among them. The channel's gap, which the barrier for electrons subtracts, is unchecked, as are the density, the permittivity and the bonds.", "properties": {}}, "caveats": ["The potential feels no long-range field, and it sets where the ions near the interface end up, and so the interface's dipole. Melting eight pairs again in r²SCAN moved their mean barriers by up to 0.7 eV, and the standard errors leave that out.", "A stack has a gap if r²SCAN gives it over 0.3 eV at its one k-point. The others are averaged in, and the mean is unsound if they are the majority.", "By our own rule, a cell is partly crystallised if its cations' strongest Bragg peak is over half a perfect crystal's. Glassy ones have 0.15 to 0.4 of it, and some lie between.", "The hybrid's gaps of these glasses can miss those of real films by about 2 eV either way. Silica's is 9.9 eV against a measured 8.9 (Afanas'ev and Stesmans, 2000)."], "against_photoemission": "This very pair wasn't compared. In the check's Al₂O₃ on GaSb, the insulator's conduction edge over the channel's valence edge is within 0.1 eV of one group's measured value, and the barrier for holes is 1.14 eV above what follows from that group's gap of the insulator. This design may miss by another amount.", "this_stack": {"electron_barrier_ev": 2.06, "hole_barrier_ev": 4.381, "r2scan_gap_at_one_k_point_ev": 1.125}, "mean_of_all_stacks": {"electron_barrier_ev": 2.167, "hole_barrier_ev": 4.273, "percent_with_a_gap": 100.0}, "partly_crystallised": false, "strongest_bragg_peak_of_the_cations": 0.158, "mean_atom_of_the_channel_faces": {"bonds_to_insulator_anions": 2.062, "bonds_to_insulator_cations": 0.375, "bonds_along_the_face": 0.0, "share_with_under_four_bonds": 0.0}, "largest_force_left_ev_angstrom": 0.132, "quench_ps": 13.8, "structure_from_learned_potential": {"lattice_angstrom": [[12.272, 0.0, 0.0], [0.0, 12.272, 0.0], [0.0, 0.0, 33.758]], "sites_fractional": [["Ga", 0.0183, 0.9995, 0.4663], ["Ga", 0.2259, 0.2226, 0.4597], ["Ga", 0.9598, 0.4914, 0.4649], ["Ga", 0.2757, 0.799, 0.4536], ["Ga", 0.4831, 0.9765, 0.4398], ["Ga", 0.7763, 0.2962, 0.4458], ["Ga", 0.4919, 0.5277, 0.454], ["Ga", 0.7805, 0.8132, 0.4515], ["Sb", 0.1167, 0.3791, 0.4181], ["Sb", 0.3639, 0.1296, 0.406], ["Sb", 0.1247, 0.8896, 0.4092], ["Sb", 0.3585, 0.6346, 0.409], ["Sb", 0.6207, 0.3988, 0.4065], ["Sb", 0.8861, 0.1306, 0.414], ["Sb", 0.6315, 0.8766, 0.3994], ["Sb", 0.8749, 0.6389, 0.4151], ["Ga", 0.0038, 0.2536, 0.366], ["Ga", 0.249, 0.0029, 0.361], ["Ga", 0.0032, 0.7526, 0.3654], ["Ga", 0.2418, 0.4955, 0.3659], ["Ga", 0.5021, 0.2546, 0.3643], ["Ga", 0.7615, 0.0148, 0.3629], ["Ga", 0.4957, 0.7438, 0.3622], ["Ga", 0.7557, 0.5116, 0.3635], ["Sb", 0.125, 0.125, 0.3181], ["Sb", 0.375, 0.375, 0.3181], ["Sb", 0.125, 0.625, 0.3181], ["Sb", 0.375, 0.875, 0.3181], ["Sb", 0.625, 0.125, 0.3181], ["Sb", 0.875, 0.375, 0.3181], ["Sb", 0.625, 0.625, 0.3181], ["Sb", 0.875, 0.875, 0.3181], ["Ga", 0.0, 0.0, 0.2726], ["Ga", 0.25, 0.25, 0.2726], ["Ga", 0.0, 0.5, 0.2726], ["Ga", 0.25, 0.75, 0.2726], ["Ga", 0.5, 0.0, 0.2726], ["Ga", 0.75, 0.25, 0.2726], ["Ga", 0.5, 0.5, 0.2726], ["Ga", 0.75, 0.75, 0.2726], ["Sb", 0.125, 0.375, 0.2272], ["Sb", 0.375, 0.125, 0.2272], ["Sb", 0.125, 0.875, 0.2272], ["Sb", 0.375, 0.625, 0.2272], ["Sb", 0.625, 0.375, 0.2272], ["Sb", 0.875, 0.125, 0.2272], ["Sb", 0.625, 0.875, 0.2272], ["Sb", 0.875, 0.625, 0.2272], ["Ga", 0.0, 0.25, 0.1818], ["Ga", 0.25, 0.0, 0.1818], ["Ga", 0.0, 0.75, 0.1818], ["Ga", 0.25, 0.5, 0.1818], ["Ga", 0.5, 0.25, 0.1818], ["Ga", 0.75, 0.0, 0.1818], ["Ga", 0.5, 0.75, 0.1818], ["Ga", 0.75, 0.5, 0.1818], ["Sb", 0.125, 0.125, 0.1363], ["Sb", 0.375, 0.375, 0.1363], ["Sb", 0.125, 0.625, 0.1363], ["Sb", 0.375, 0.875, 0.1363], ["Sb", 0.625, 0.125, 0.1363], ["Sb", 0.875, 0.375, 0.1363], ["Sb", 0.625, 0.625, 0.1363], ["Sb", 0.875, 0.875, 0.1363], ["Ga", 0.9945, 0.0037, 0.0885], ["Ga", 0.2462, 0.2548, 0.0898], ["Ga", 0.9989, 0.4999, 0.0917], ["Ga", 0.2529, 0.7454, 0.0922], ["Ga", 0.5029, 0.9997, 0.0905], ["Ga", 0.7568, 0.2468, 0.0891], ["Ga", 0.5017, 0.4952, 0.0905], ["Ga", 0.7523, 0.7494, 0.0887], ["Sb", 0.1125, 0.3762, 0.0442], ["Sb", 0.3867, 0.138, 0.0461], ["Sb", 0.1133, 0.8564, 0.0491], ["Sb", 0.3788, 0.623, 0.0463], ["Sb", 0.6343, 0.3751, 0.0444], ["Sb", 0.873, 0.1272, 0.0361], ["Sb", 0.6273, 0.8758, 0.0439], ["Sb", 0.8795, 0.6186, 0.0431], ["Ga", 0.9816, 0.275, 0.9873], ["Ga", 0.2646, 0.9786, 0.0209], ["Ga", 0.0436, 0.6917, 0.9985], ["Ga", 0.243, 0.5045, 0.0034], ["Ga", 0.5665, 0.2042, 0.9999], ["Ga", 0.7428, 0.992, 0.9914], ["Ga", 0.4737, 0.7768, 0.0025], ["Ga", 0.7285, 0.53, 0.9962], ["Mg", 0.9353, 0.165, 0.8214], ["O", 0.4787, 0.8112, 0.5526], ["Al", 0.8214, 0.3932, 0.9149], ["O", 0.9601, 0.6134, 0.598], ["O", 0.935, 0.3188, 0.9349], ["Mg", 0.0768, 0.2851, 0.9078], ["Al", 0.2044, 0.4047, 0.6585], ["O", 0.4052, 0.8741, 0.472], ["O", 0.6297, 0.1791, 0.7209], ["O", 0.6079, 0.2374, 0.6124], ["Al", 0.7665, 0.7153, 0.7183], ["Mg", 0.5359, 0.097, 0.9219], ["O", 0.4253, 0.9449, 0.6262], ["Al", 0.48, 0.2955, 0.6235], ["O", 0.2522, 0.8123, 0.9211], ["O", 0.6298, 0.0871, 0.971], ["O", 0.9715, 0.8601, 0.8178], ["O", 0.9732, 0.2029, 0.5367], ["O", 0.1361, 0.7219, 0.8627], ["O", 0.5306, 0.7715, 0.6776], ["Mg", 0.4748, 0.8303, 0.891], ["Al", 0.8784, 0.1052, 0.6394], ["Al", 0.9567, 0.8246, 0.6837], ["O", 0.5441, 0.0532, 0.4807], ["O", 0.6245, 0.5162, 0.5469], ["O", 0.8105, 0.6142, 0.7505], ["O", 0.1599, 0.4982, 0.8087], ["Al", 0.339, 0.0098, 0.7417], ["O", 0.2084, 0.8049, 0.5017], ["O", 0.5164, 0.264, 0.9505], ["O", 0.282, 0.5774, 0.8967], ["O", 0.5333, 0.9016, 0.84], ["O", 0.1642, 0.135, 0.5779], ["Mg", 0.0329, 0.9359, 0.7703], ["O", 0.4017, 0.9108, 0.7113], ["O", 0.8476, 0.7848, 0.8869], ["O", 0.3544, 0.7871, 0.8473], ["Al", 0.1134, 0.8519, 0.5389], ["Al", 0.0998, 0.5114, 0.604], ["O", 0.7755, 0.4734, 0.8057], ["O", 0.7811, 0.23, 0.8175], ["Al", 0.569, 0.0642, 0.7399], ["Al", 0.1078, 0.0465, 0.6904], ["O", 0.349, 0.7346, 0.6437], ["Al", 0.4107, 0.4511, 0.6951], ["Al", 0.9139, 0.8297, 0.9318], ["Al", 0.0899, 0.1186, 0.5339], ["Al", 0.3211, 0.3173, 0.856], ["Al", 0.8384, 0.1711, 0.5483], ["Mg", 0.2835, 0.3981, 0.763], ["O", 0.4122, 0.1745, 0.6104], ["Mg", 0.2815, 0.5659, 0.8397], ["Al", 0.4911, 0.5606, 0.5314], ["O", 0.4443, 0.3834, 0.7476], ["O", 0.7058, 0.3251, 0.89], ["Al", 0.4098, 0.8532, 0.6632], ["Mg", 0.545, 0.7949, 0.5017], ["Al", 0.0249, 0.6288, 0.551], ["O", 0.5234, 0.6435, 0.4894], ["O", 0.5305, 0.1987, 0.5359], ["Al", 0.0316, 0.5599, 0.6912], ["O", 0.5164, 0.5339, 0.9236], ["O", 0.3852, 0.5921, 0.5654], ["O", 0.4124, 0.9788, 0.9129], ["Al", 0.1892, 0.1332, 0.949], ["O", 0.2282, 0.4236, 0.6063], ["O", 0.8167, 0.8951, 0.5681], ["O", 0.929, 0.8271, 0.6339], ["Al", 0.4493, 0.6262, 0.7599], ["O", 0.1042, 0.7242, 0.7788], ["O", 0.7318, 0.6643, 0.8298], ["O", 0.8481, 0.3954, 0.481], ["Al", 0.1112, 0.3662, 0.8178], ["O", 0.8498, 0.2949, 0.7489], ["O", 0.3556, 0.1837, 0.8449], ["O", 0.4347, 0.1213, 0.7423], ["O", 0.1258, 0.1271, 0.9017], ["Mg", 0.8459, 0.5744, 0.6392], ["Al", 0.5447, 0.8179, 0.7279], ["O", 0.4703, 0.7573, 0.9481], ["O", 0.2187, 0.8544, 0.5742], ["O", 0.3987, 0.0124, 0.555], ["O", 0.5664, 0.2975, 0.8154], ["O", 0.7615, 0.078, 0.5174], ["Al", 0.3776, 0.5017, 0.9204], ["O", 0.9336, 0.4675, 0.673], ["O", 0.9936, 0.7678, 0.5468], ["O", 0.8316, 0.8476, 0.7138], ["O", 0.0068, 0.7334, 0.9489], ["Mg", 0.412, 0.1045, 0.5106], ["O", 0.1559, 0.6081, 0.5709], ["O", 0.0432, 0.1709, 0.7155], ["O", 0.3208, 0.2303, 0.5009], ["O", 0.3313, 0.4274, 0.9646], ["O", 0.1575, 0.6056, 0.9772], ["Al", 0.9037, 0.2049, 0.7144], ["Al", 0.1704, 0.5994, 0.7709], ["O", 0.5524, 0.547, 0.787], ["O", 0.1758, 0.3327, 0.8635], ["O", 0.274, 0.405, 0.7031], ["Al", 0.8394, 0.5645, 0.8418], ["O", 0.215, 0.0772, 0.6553], ["O", 0.1084, 0.2931, 0.6519], ["O", 0.0018, 0.3997, 0.5969], ["O", 0.8831, 0.9127, 0.4762], ["Al", 0.6354, 0.9992, 0.8363], ["O", 0.7432, 0.4683, 0.6179], ["O", 0.6261, 0.9431, 0.7217], ["Mg", 0.4218, 0.3216, 0.5296], ["O", 0.9919, 0.5211, 0.5182], ["Mg", 0.2974, 0.0762, 0.8806], ["Al", 0.9742, 0.3531, 0.6456], ["Al", 0.1252, 0.1631, 0.7594], ["O", 0.5678, 0.6297, 0.6224], ["O", 0.6531, 0.6459, 0.9778], ["O", 0.1183, 0.2441, 0.9655], ["O", 0.0409, 0.925, 0.7079], ["O", 0.386, 0.5182, 0.6468], ["Al", 0.575, 0.6629, 0.9358], ["O", 0.3674, 0.8869, 0.9962], ["Al", 0.6704, 0.5652, 0.5922], ["O", 0.0528, 0.9786, 0.5237], ["O", 0.8761, 0.2444, 0.6602], ["O", 0.3157, 0.1801, 0.9325], ["Mg", 0.6004, 0.3942, 0.9269], ["O", 0.4546, 0.4493, 0.4992], ["Al", 0.7938, 0.9316, 0.5183], ["O", 0.7481, 0.6786, 0.6701], ["Al", 0.3225, 0.9102, 0.9474], ["O", 0.6122, 0.0243, 0.5776], ["O", 0.9988, 0.9082, 0.9009], ["O", 0.1922, 0.9624, 0.8599], ["O", 0.9742, 0.3268, 0.8192], ["O", 0.6362, 0.8661, 0.6168], ["Mg", 0.7315, 0.183, 0.764], ["Al", 0.8934, 0.9121, 0.8586], ["O", 0.2194, 0.0049, 0.9665], ["O", 0.6116, 0.0689, 0.7904], ["Mg", 0.2781, 0.7105, 0.5903], ["Al", 0.3563, 0.4839, 0.5975], ["Al", 0.4568, 0.6427, 0.6582], ["Al", 0.231, 0.8272, 0.87], ["Al", 0.6598, 0.7373, 0.6355], ["O", 0.3932, 0.3686, 0.8975], ["O", 0.3667, 0.4167, 0.8206], ["O", 0.4581, 0.5856, 0.7097], ["O", 0.7478, 0.9139, 0.8444], ["O", 0.2052, 0.0566, 0.736], ["Al", 0.4974, 0.4104, 0.7961], ["O", 0.823, 0.9077, 0.9592], ["Mg", 0.7394, 0.3154, 0.6128], ["Al", 0.1281, 0.1609, 0.627], ["Al", 0.7654, 0.9731, 0.7052], ["O", 0.829, 0.0852, 0.7283], ["Al", 0.6949, 0.6037, 0.7832], ["Mg", 0.3113, 0.0466, 0.6048], ["O", 0.3145, 0.5936, 0.7746], ["Mg", 0.3388, 0.8753, 0.5335], ["O", 0.1294, 0.5303, 0.6556], ["O", 0.6448, 0.724, 0.747], ["O", 0.8188, 0.105, 0.5933], ["Al", 0.3784, 0.3002, 0.9438], ["Al", 0.0662, 0.0152, 0.8787], ["O", 0.975, 0.6887, 0.6999], ["O", 0.4437, 0.3807, 0.5834], ["Al", 0.4245, 0.8565, 0.81], ["O", 0.7579, 0.6861, 0.5948], ["Mg", 0.9443, 0.3709, 0.5433], ["Mg", 0.9615, 0.6373, 0.7603], ["Mg", 0.1607, 0.6743, 0.9225], ["O", 0.1759, 0.2856, 0.7792], ["O", 0.9359, 0.0536, 0.8588], ["Al", 0.8874, 0.769, 0.5894], ["Al", 0.5132, 0.9144, 0.5861], ["O", 0.6125, 0.1148, 0.8681], ["Al", 0.5321, 0.14, 0.5839], ["O", 0.6119, 0.7415, 0.8938], ["O", 0.0815, 0.5355, 0.7381], ["Mg", 0.4527, 0.1276, 0.806], ["O", 0.6979, 0.8392, 0.4976], ["Mg", 0.4965, 0.2564, 0.7176], ["Al", 0.7321, 0.9718, 0.6033], ["Al", 0.6645, 0.2454, 0.85], ["O", 0.8643, 0.4964, 0.8845], ["O", 0.1232, 0.1272, 0.4815], ["O", 0.9516, 0.6237, 0.8191], ["O", 0.4764, 0.3405, 0.6716], ["O", 0.372, 0.9778, 0.7911], ["O", 0.0151, 0.0814, 0.645], ["Al", 0.633, 0.1416, 0.5039], ["O", 0.6773, 0.265, 0.4855], ["O", 0.7947, 0.3064, 0.5575], ["Al", 0.8466, 0.3538, 0.7964], ["O", 0.4571, 0.7706, 0.7687], ["Al", 0.038, 0.7341, 0.8261], ["Al", 0.7203, 0.7738, 0.8636], ["O", 0.7791, 0.0086, 0.6547], ["O", 0.0403, 0.0883, 0.7895], ["Mg", 0.7048, 0.3923, 0.5205], ["O", 0.7373, 0.4354, 0.9542]]}, "structure_after_r2scan": {"lattice_angstrom": [[12.272, 0.0, 0.0], [0.0, 12.272, 0.0], [0.0, 0.0, 33.758]], "sites_fractional": [["Ga", 0.0166, 0.9943, 0.4662], ["Ga", 0.2295, 0.2177, 0.4599], ["Ga", 0.9618, 0.4864, 0.4651], ["Ga", 0.2782, 0.795, 0.454], ["Ga", 0.4849, 0.9727, 0.4394], ["Ga", 0.7766, 0.2923, 0.4463], ["Ga", 0.4948, 0.5226, 0.454], ["Ga", 0.7805, 0.8081, 0.4516], ["Sb", 0.1183, 0.3762, 0.419], ["Sb", 0.3652, 0.1263, 0.4058], ["Sb", 0.1274, 0.8871, 0.4099], ["Sb", 0.36, 0.6313, 0.4098], ["Sb", 0.6246, 0.3975, 0.4067], ["Sb", 0.8871, 0.1286, 0.4147], ["Sb", 0.6331, 0.8728, 0.3993], ["Sb", 0.8779, 0.6365, 0.4159], ["Ga", 0.0042, 0.2529, 0.3663], ["Ga", 0.2478, 0.0016, 0.3608], ["Ga", 0.0044, 0.7523, 0.3656], ["Ga", 0.2412, 0.4949, 0.366], ["Ga", 0.5027, 0.2548, 0.3645], ["Ga", 0.7613, 0.014, 0.3632], ["Ga", 0.4947, 0.7418, 0.3624], ["Ga", 0.7574, 0.5131, 0.3634], ["Sb", 0.125, 0.125, 0.3181], ["Sb", 0.375, 0.375, 0.3181], ["Sb", 0.125, 0.625, 0.3181], ["Sb", 0.375, 0.875, 0.3181], ["Sb", 0.625, 0.125, 0.3181], ["Sb", 0.875, 0.375, 0.3181], ["Sb", 0.625, 0.625, 0.3181], ["Sb", 0.875, 0.875, 0.3181], ["Ga", 0.0, 0.0, 0.2726], ["Ga", 0.25, 0.25, 0.2726], ["Ga", 0.0, 0.5, 0.2726], ["Ga", 0.25, 0.75, 0.2726], ["Ga", 0.5, 0.0, 0.2726], ["Ga", 0.75, 0.25, 0.2726], ["Ga", 0.5, 0.5, 0.2726], ["Ga", 0.75, 0.75, 0.2726], ["Sb", 0.125, 0.375, 0.2272], ["Sb", 0.375, 0.125, 0.2272], ["Sb", 0.125, 0.875, 0.2272], ["Sb", 0.375, 0.625, 0.2272], ["Sb", 0.625, 0.375, 0.2272], ["Sb", 0.875, 0.125, 0.2272], ["Sb", 0.625, 0.875, 0.2272], ["Sb", 0.875, 0.625, 0.2272], ["Ga", 0.0, 0.25, 0.1818], ["Ga", 0.25, 0.0, 0.1818], ["Ga", 0.0, 0.75, 0.1818], ["Ga", 0.25, 0.5, 0.1818], ["Ga", 0.5, 0.25, 0.1818], ["Ga", 0.75, 0.0, 0.1818], ["Ga", 0.5, 0.75, 0.1818], ["Ga", 0.75, 0.5, 0.1818], ["Sb", 0.125, 0.125, 0.1363], ["Sb", 0.375, 0.375, 0.1363], ["Sb", 0.125, 0.625, 0.1363], ["Sb", 0.375, 0.875, 0.1363], ["Sb", 0.625, 0.125, 0.1363], ["Sb", 0.875, 0.375, 0.1363], ["Sb", 0.625, 0.625, 0.1363], ["Sb", 0.875, 0.875, 0.1363], ["Ga", 0.9961, 0.0014, 0.0885], ["Ga", 0.2479, 0.2526, 0.0899], ["Ga", 0.9998, 0.4983, 0.0916], ["Ga", 0.254, 0.7435, 0.0924], ["Ga", 0.5061, 0.9963, 0.0909], ["Ga", 0.7587, 0.2445, 0.089], ["Ga", 0.5042, 0.492, 0.0907], ["Ga", 0.7546, 0.7466, 0.0889], ["Sb", 0.1124, 0.3716, 0.0441], ["Sb", 0.3869, 0.1321, 0.0461], ["Sb", 0.114, 0.8532, 0.0484], ["Sb", 0.3794, 0.6183, 0.0467], ["Sb", 0.6324, 0.3683, 0.0442], ["Sb", 0.8742, 0.123, 0.036], ["Sb", 0.6278, 0.8704, 0.044], ["Sb", 0.8795, 0.615, 0.0428], ["Ga", 0.9846, 0.2675, 0.9876], ["Ga", 0.2659, 0.9737, 0.0201], ["Ga", 0.0455, 0.6877, 0.9991], ["Ga", 0.2446, 0.4981, 0.0043], ["Ga", 0.5631, 0.196, 0.0004], ["Ga", 0.7445, 0.986, 0.9923], ["Ga", 0.4741, 0.7701, 0.0034], ["Ga", 0.7276, 0.521, 0.997], ["Mg", 0.9372, 0.1538, 0.8214], ["O", 0.4803, 0.8031, 0.553], ["Al", 0.8207, 0.3835, 0.9156], ["O", 0.9618, 0.6049, 0.5977], ["O", 0.936, 0.3111, 0.9357], ["Mg", 0.0764, 0.2741, 0.9077], ["Al", 0.2065, 0.3948, 0.658], ["O", 0.406, 0.8729, 0.4729], ["O", 0.6329, 0.1689, 0.7215], ["O", 0.6073, 0.2251, 0.6121], ["Al", 0.7693, 0.7058, 0.719], ["Mg", 0.5372, 0.0882, 0.9225], ["O", 0.429, 0.9348, 0.6269], ["Al", 0.481, 0.2852, 0.6234], ["O", 0.2554, 0.8012, 0.9215], ["O", 0.6293, 0.0803, 0.9724], ["O", 0.9733, 0.8496, 0.8181], ["O", 0.9756, 0.1961, 0.5368], ["O", 0.1364, 0.7118, 0.8634], ["O", 0.533, 0.7611, 0.6786], ["Mg", 0.4765, 0.8188, 0.8914], ["Al", 0.8814, 0.0951, 0.6397], ["Al", 0.9604, 0.8136, 0.684], ["O", 0.5477, 0.0488, 0.4801], ["O", 0.6259, 0.5093, 0.5469], ["O", 0.8124, 0.6041, 0.751], ["O", 0.1608, 0.4869, 0.8093], ["Al", 0.3433, 0.0004, 0.7433], ["O", 0.212, 0.7986, 0.5025], ["O", 0.5159, 0.256, 0.9512], ["O", 0.2814, 0.567, 0.8973], ["O", 0.5367, 0.8877, 0.8405], ["O", 0.1662, 0.1256, 0.578], ["Mg", 0.0316, 0.9261, 0.77], ["O", 0.4077, 0.9023, 0.7126], ["O", 0.8475, 0.7763, 0.8876], ["O", 0.3566, 0.7762, 0.8478], ["Al", 0.1168, 0.8467, 0.5393], ["Al", 0.1009, 0.503, 0.6041], ["O", 0.7771, 0.4625, 0.8058], ["O", 0.7824, 0.2203, 0.8179], ["Al", 0.5715, 0.0538, 0.7401], ["Al", 0.1112, 0.0359, 0.6906], ["O", 0.3508, 0.7265, 0.6449], ["Al", 0.4125, 0.4409, 0.6948], ["Al", 0.9147, 0.8213, 0.9322], ["Al", 0.0931, 0.1127, 0.5335], ["Al", 0.3234, 0.3074, 0.8566], ["Al", 0.8412, 0.1635, 0.5485], ["Mg", 0.2848, 0.3872, 0.7624], ["O", 0.4113, 0.1649, 0.6113], ["Mg", 0.2826, 0.5517, 0.8403], ["Al", 0.4929, 0.5554, 0.5313], ["O", 0.4461, 0.372, 0.7477], ["O", 0.7052, 0.3143, 0.8907], ["Al", 0.4135, 0.8442, 0.6644], ["Mg", 0.5456, 0.7902, 0.5014], ["Al", 0.0287, 0.6224, 0.551], ["O", 0.5247, 0.6387, 0.4896], ["O", 0.5321, 0.1902, 0.5362], ["Al", 0.0328, 0.5484, 0.6917], ["O", 0.5166, 0.5254, 0.9252], ["O", 0.3872, 0.5841, 0.5657], ["O", 0.4152, 0.9685, 0.9129], ["Al", 0.1905, 0.1226, 0.9476], ["O", 0.2295, 0.4152, 0.6059], ["O", 0.8183, 0.8861, 0.5684], ["O", 0.9315, 0.8163, 0.6344], ["Al", 0.4503, 0.615, 0.76], ["O", 0.1059, 0.7114, 0.7796], ["O", 0.732, 0.6537, 0.8302], ["O", 0.8497, 0.3913, 0.4815], ["Al", 0.1136, 0.3545, 0.8182], ["O", 0.8554, 0.2834, 0.7496], ["O", 0.36, 0.1748, 0.8452], ["O", 0.4381, 0.1126, 0.7434], ["O", 0.126, 0.1177, 0.9007], ["Mg", 0.8472, 0.564, 0.6391], ["Al", 0.5475, 0.8084, 0.7287], ["O", 0.472, 0.7496, 0.949], ["O", 0.2224, 0.8505, 0.5749], ["O", 0.4062, 0.0066, 0.5561], ["O", 0.5655, 0.2839, 0.8155], ["O", 0.7629, 0.0715, 0.518], ["Al", 0.3779, 0.493, 0.9212], ["O", 0.9344, 0.4569, 0.6734], ["O", 0.9978, 0.7617, 0.5475], ["O", 0.8357, 0.8372, 0.7145], ["O", 0.0066, 0.7236, 0.9493], ["Mg", 0.4153, 0.0962, 0.5103], ["O", 0.1585, 0.6012, 0.572], ["O", 0.0475, 0.1595, 0.716], ["O", 0.3247, 0.223, 0.5012], ["O", 0.3311, 0.4188, 0.9656], ["O", 0.1592, 0.6008, 0.9788], ["Al", 0.9085, 0.1937, 0.7149], ["Al", 0.1718, 0.5872, 0.7711], ["O", 0.5542, 0.5356, 0.7869], ["O", 0.1786, 0.3227, 0.864], ["O", 0.2764, 0.3936, 0.7026], ["Al", 0.839, 0.5537, 0.842], ["O", 0.2174, 0.0664, 0.6553], ["O", 0.1105, 0.283, 0.6516], ["O", 0.0021, 0.3917, 0.5974], ["O", 0.8841, 0.9066, 0.4766], ["Al", 0.6363, 0.9877, 0.8363], ["O", 0.743, 0.4583, 0.6181], ["O", 0.6305, 0.933, 0.7223], ["Mg", 0.4268, 0.3151, 0.5292], ["O", 0.9962, 0.5145, 0.5182], ["Mg", 0.3014, 0.0639, 0.8788], ["Al", 0.9763, 0.3433, 0.6458], ["Al", 0.129, 0.1513, 0.7598], ["O", 0.5695, 0.6202, 0.6233], ["O", 0.6537, 0.6381, 0.9792], ["O", 0.1181, 0.2309, 0.9657], ["O", 0.0445, 0.9143, 0.7083], ["O", 0.3866, 0.5093, 0.6468], ["Al", 0.5763, 0.6543, 0.9369], ["O", 0.3693, 0.8806, 0.9968], ["Al", 0.6708, 0.5561, 0.5927], ["O", 0.057, 0.9725, 0.523], ["O", 0.8801, 0.2337, 0.661], ["O", 0.3166, 0.1713, 0.9319], ["Mg", 0.6006, 0.3849, 0.9277], ["O", 0.4562, 0.4442, 0.4992], ["Al", 0.7948, 0.9246, 0.5187], ["O", 0.7499, 0.6683, 0.671], ["Al", 0.3257, 0.9001, 0.9474], ["O", 0.6147, 0.0147, 0.5786], ["O", 0.9999, 0.8992, 0.9015], ["O", 0.1943, 0.9503, 0.8605], ["O", 0.9764, 0.3158, 0.8204], ["O", 0.6393, 0.8559, 0.6177], ["Mg", 0.7357, 0.172, 0.7639], ["Al", 0.8944, 0.9016, 0.859], ["O", 0.2212, 0.9949, 0.9656], ["O", 0.615, 0.0578, 0.7906], ["Mg", 0.2808, 0.7048, 0.5908], ["Al", 0.3577, 0.4755, 0.5973], ["Al", 0.4579, 0.6333, 0.6587], ["Al", 0.2329, 0.8153, 0.8704], ["Al", 0.6621, 0.7272, 0.6364], ["O", 0.3939, 0.3605, 0.8981], ["O", 0.3688, 0.4064, 0.8211], ["O", 0.4595, 0.5746, 0.7099], ["O", 0.7495, 0.9037, 0.8442], ["O", 0.2098, 0.0464, 0.7363], ["Al", 0.4987, 0.3992, 0.796], ["O", 0.8258, 0.9005, 0.9606], ["Mg", 0.7375, 0.3056, 0.6121], ["Al", 0.1307, 0.1504, 0.6271], ["Al", 0.769, 0.9623, 0.7056], ["O", 0.8338, 0.0739, 0.7288], ["Al", 0.6958, 0.5941, 0.7831], ["Mg", 0.313, 0.0353, 0.6054], ["O", 0.3157, 0.5804, 0.7742], ["Mg", 0.3422, 0.8703, 0.534], ["O", 0.13, 0.5195, 0.6558], ["O", 0.6479, 0.7149, 0.7479], ["O", 0.8225, 0.0967, 0.5936], ["Al", 0.3777, 0.2916, 0.9441], ["Al", 0.0676, 0.0044, 0.8782], ["O", 0.9783, 0.6779, 0.7004], ["O", 0.4452, 0.3718, 0.5837], ["Al", 0.4269, 0.8456, 0.8104], ["O", 0.7596, 0.676, 0.5955], ["Mg", 0.9465, 0.3636, 0.5433], ["Mg", 0.9633, 0.6253, 0.7609], ["Mg", 0.1604, 0.6654, 0.9231], ["O", 0.1787, 0.2744, 0.7799], ["O", 0.9367, 0.0427, 0.8588], ["Al", 0.8896, 0.7597, 0.5898], ["Al", 0.5172, 0.9041, 0.5869], ["O", 0.6128, 0.104, 0.8679], ["Al", 0.5287, 0.1271, 0.5836], ["O", 0.6146, 0.7312, 0.8949], ["O", 0.0824, 0.5231, 0.7386], ["Mg", 0.4638, 0.1295, 0.8067], ["O", 0.6986, 0.8337, 0.4978], ["Mg", 0.4996, 0.246, 0.7173], ["Al", 0.7344, 0.9624, 0.6038], ["Al", 0.6662, 0.2347, 0.8502], ["O", 0.8618, 0.487, 0.8851], ["O", 0.126, 0.1248, 0.4816], ["O", 0.9519, 0.6134, 0.82], ["O", 0.4803, 0.3317, 0.6714], ["O", 0.3756, 0.9675, 0.7924], ["O", 0.0179, 0.071, 0.6455], ["Al", 0.6353, 0.1363, 0.5041], ["O", 0.6778, 0.2606, 0.4859], ["O", 0.7966, 0.2986, 0.5574], ["Al", 0.8495, 0.3434, 0.797], ["O", 0.4589, 0.759, 0.7692], ["Al", 0.0391, 0.7232, 0.8265], ["Al", 0.7209, 0.764, 0.8636], ["O", 0.7821, 0.9985, 0.6551], ["O", 0.0433, 0.077, 0.7899], ["Mg", 0.7092, 0.3877, 0.5202], ["O", 0.737, 0.4261, 0.955]]}, "definitions": "The barrier for holes is the channel's valence edge less the insulator's, and that for electrons is the insulator's conduction edge less the channel's. By our own rule, the glass's valence edge passes over one filled level for every 20 anions, which in oxides usually puts it 0.2 to 0.7 eV under the highest, and with nitrogen can put it further. Its conduction edge passes over up to as many empty levels that are spread over fewer than ten atoms.", "run_times": ["r²SCAN and HSE06 on the channel's crystal in our DFT code (8 atoms): 64 s on 16 vCPUs (AMD EPYC).", "melt, quench and vibrations of the glass with PET-MAD, 6 runs (127 atoms): 1,155 to 2,069 s each on 4 vCPUs (AMD EPYC, Intel Xeon).", "r²SCAN relaxation of the glass in our DFT code, 6 runs (127 atoms): 81 to 301 s each on 16 vCPUs (AMD EPYC, Intel Xeon).", "levels of the glass in our DFT code, once with HSE06 and twice with dielectric-dependent PBE0, 6 runs (127 atoms): 262 to 543 s each on 16 vCPUs (Intel Xeon).", "melt and quench of the insulator on the channel with PET-MAD, 10 runs (288 atoms): 866 to 2,105 s each on 16 vCPUs (AMD EPYC, Intel Xeon).", "r²SCAN relaxation of the stack in our DFT code, 10 runs (288 atoms): 220 to 825 s each on 16 vCPUs (AMD EPYC, Intel Xeon)."]}